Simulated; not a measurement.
{"formula": "Ni3Sn4", "space_group": "C2/m", "property": "relaxed structure and ground state", "method": {"name": "vdW-DF-cx", "program": "VASP 6.6.1", "in_general": "The crystal is relaxed with density functional theory in VASP, a plane-wave PAW code, using vdW-DF-cx, a nonlocal van der Waals functional, with spin. DFT starts from a learned potential's guess (PET-MAD or PET-OMat) where that lies near the starting structure, and from the starting structure too where the guess goes far. A few collinear magnetic orders are tried wherever a moment survives, and the relaxation keeps the starting symmetry unless such an order lowers it. All this is at 0 K, for perfectly ordered crystals, without zero-point energy, spin–orbit coupling or a Hubbard U. VASP gives the energies, forces and stresses, and our own optimiser moves the atoms and the cell, with the stress corrected for the finite cutoff."}, "structure": {"cell": {"a": 12.136, "b": 4.041, "c": 5.207, "beta": 105.26}, "sites": [["Ni", "2a", 0, 0, 0], ["Ni", "4i", 0.2158, 0, 0.3358], ["Sn", "4i", 0.1714, 0, 0.8113], ["Sn", "4i", 0.4279, 0, 0.6871]], "relaxed_in": "vdW-DF-cx", "starting_structure": "a measured one from the Crystallography Open Database", "before_relaxation": {"space_group": "C2/m", "cell": {"a": 12.214, "b": 4.06, "c": 5.219, "beta": 105}, "sites": [["Ni", "2a", 0, 0, 0], ["Ni", "4i", 0.2147, 0, 0.3369], ["Sn", "4i", 0.1718, 0, 0.8123], ["Sn", "4i", 0.4286, 0, 0.6864]]}}, "values": {"volume_Å3_per_atom": 17.6, "density_g_per_cm3": 8.77, "formation_energy_eV_per_atom": -0.258, "band_gap_eV": 0.0, "magnetic_order": "none"}, "measured": ["Measured at an unlisted temperature: a = 12.214 Å, b = 4.060 Å, c = 5.219 Å and β = 105.00° (Jeitschko and Jaberg, Acta Crystallographica B 38, 598, 1982; COD 2106093). The relaxed volume is 1.4% smaller. In the measured cell, the relaxed fractional coordinates put every atom within 0.02 Å of its measured place."], "notes_on_the_results": {"notes": ["Relaxed Ni₃Sn₄: space group C2/m, 7 atoms in the primitive cell, 17.60 Å³ per atom, 8.77 g/cm³", "Neighbours: Ni1 has 6 Sn (2 at 2.52 and 4 at 2.60 Å) and 2 Ni at 2.74 Å. Ni2 has 3 Ni (2 at 2.64 and 1 at 2.74 Å) and 7 Sn at 2.64 to 2.74 Å. Sn1 has 5 Ni at 2.52 to 2.67 Å and 5 Sn (2 at 3.10, 2 at 3.26 and 1 at 3.34 Å). Sn2 has 5 Ni (2 at 2.60, 2 at 2.65 and 1 at 2.74 Å) and 5 Sn at 2.94 to 3.34 Å.", "Formation energy: −0.258 eV per atom, from ferromagnetic fcc Ni (space group Fm-3m) and white Sn (space group I4_1/amd; vdW-DF-cx puts this form 56 meV per atom lower than grey Sn).", "Magnetism: no moments. No lower state came from starting with parallel spins.", "Band gap (vdW-DF-cx): none, so it is a metal. The density of states at the Fermi level, averaged over about 0.1 eV, is 0.41 per eV per atom."]}, "run_times": {"this_calculation": ["VASP, vdW-DF-cx single point, 5 runs (7 atoms): from 59 s (200 k-points, light settings) to 4.6 min (48 k-points, spin-polarised, light settings) on 16 vCPUs, summing to 12 min.", "The learned potential PET-OMat, finite-difference Hessian to precondition DFT's relaxation, 2 runs (7 atoms): 5 to 6 s each on 4 vCPUs (AMD EPYC).", "VASP, vdW-DF-cx relaxation, 2 runs (7 atoms): 3.4 min (160 k-points, 3 steps) and 8.5 min (420 k-points, 4 steps) on 16 vCPUs.", "VASP, vdW-DF-cx single point with band energies (7 atoms, 392 k-points, bands at 282 k-points): 4.2 min on 16 vCPUs (AMD EPYC).", "Together these used 7.5 vCPU-hours."]}}